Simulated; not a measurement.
{"formula": "Bi2Se2S", "space_group": "R3m", "property": "point defect", "of": {"defect": "F on S's site"}, "method": {"name": "r²SCAN+rVV10 supercell at one k-point, searched from several starting structures in PBEsol, corrected for its size, and set against HSE06's band edges", "program": "VASP 6.6.1, with our DFT code for the band edges and the permittivity, and pydefect 0.10.1 for the correction"}, "notes": ["Charges from +1 to −1 were calculated, in a supercell of 50 atoms whose images lie 10.9 Å apart. There, at one mean-value k-point, away from Γ, VASP relaxed ten defect structures with PBEsol, and then, with r²SCAN+rVV10, the best at each charge that the defect held. A relaxation stops, often at its first step in the second functional, once it is predicted to gain under 4 meV more in the first or 8 meV in the second, and that gain is counted. One that runs out of steps may have up to 50 meV left. The size correction (after Kumagai and Oba) uses a static permittivity of 13 to 83 by axis.", "Only the nearest neighbours are listed, so longer bonds may be left out.", "The remaining notes are on the crystal's structure and ground state.", "The ground state's two gaps alone don't show whether spin–orbit coupling has inverted the bands.", "Without spin–orbit coupling, the gap in r²SCAN+rVV10 of a compound of Pb, Bi or Po can be far wider than the real one, as it is in PbTe and Bi₂Te₃.", "With spin–orbit coupling a gap in r²SCAN+rVV10 is usually too narrow, unless the bands are inverted, so it needn't be nearer the real one than the gap without."], "caution": "Some of these results are doubtful; see the notes after them.", "structure": {"cell": {"a": 4.104, "c": 28.899}, "sites": [["Bi", "3a", 0, 0, 0], ["Bi", "3a", 0, 0, 0.1981], ["Se", "3a", 0, 0, 0.3876], ["Se", "3a", 0, 0, 0.5985], ["S", "3a", 0, 0, 0.8168]], "relaxed_in": "r²SCAN+rVV10", "starting_structure": "a calculated one from the Open Quantum Materials Database"}, "values": {"host_band_gap_eV": 1.11, "stable_charges": [1, 0], "transition_levels": [{"charges": "+1/0", "above_valence_band_eV": 1.11, "below_conduction_band_eV": 0.0, "kind": "shallow donor"}], "formation_energy_with_fermi_level_at_valence_band_top_eV": {"+1": -0.38, "0": 0.72}, "formation_energy_with_fermi_level_in_mid_gap_eV": 0.17, "growth_for_these_energies": {"favours_the_defect": "most", "chemical_potentials_from_elements_at_0_K_eV": {"F": -3.56, "S": -0.76}, "in_equilibrium_with": ["the phases into which the crystal would decompose, in its place", "elemental Bi", "solid Bi₂S₃ from the Materials Project", "solid BiF₃ from the Materials Project"]}}, "ground_state": {"method": "r²SCAN+rVV10", "program": "our DFT code", "energy_above_hull_meV_per_atom": 23, "magnetic_order": "none"}, "notes_on_the_results": {"notes": ["Aligned by the mean electrostatic potential, HSE06's valence-band top lies 0.19 eV below r²SCAN+rVV10's, and its conduction-band bottom 0.06 eV above r²SCAN+rVV10's, whose gap is 0.87 eV with the supercell's settings. These values leave out spin–orbit coupling, which narrows the ground state's gap by 0.65 eV. Unless it is said below, a deep level stays put while those edges move, so its depth changes by that edge's shift.", "The level (+1/0) is shallow: no deeper state of its electron was found by a search that began in PBEsol, and a hydrogen-like model with a calculated band mass of 0.21 free-electron masses binds it by under 0.01 eV.", "At a charge of +1, it has 3 Bi at 2.49 to 2.56 Å, where S had 3 Bi at 2.75 Å, and lies 0.7 Å off the site.", "These energies put the crystal 21 meV per atom above its competing phases of other formulas, which is within the functional's error, so it is taken as level with them, which narrows the chemical potentials' range or fixes them.", "At a charge of −1 the extra electrons spread widely from each of the search's usual starting structures that settled in PBEsol, whose conduction band lies too low. So four distorted starting structures were relaxed again at a k-point where that band lies 0.33 eV higher. None gave a settled structure with those electrons localised in the gap. A DX centre isn't ruled out.", "F₂ is taken as no richer than at 1000 K and 1 bar, and all else is at 0 K. With the Fermi level less than 0.38 eV above the valence-band top its energy is below zero, so it would form until it had pushed the Fermi level back.", "The remaining notes are on the crystal's structure and ground state.", "The crystal lies 23 meV per atom above another structure of this formula, one built by analogy with a form of Bi₂Te₂S, in space group R-3m."], "on_the_method": {"known_error": "Twenty donors' levels were 0.15 eV from measured ones on average, but the seven deeper than 0.1 eV were 0.4 off and the worst 1.4; formation energies were 0.5 eV off for Schottky and Frenkel pairs, nearly all in halides, and a like calculation of neutral oxygen vacancies was 0.8 eV off."}}, "run_times": {"this_property": ["Our DFT code, r²SCAN single point, 2 runs (5 atoms): 7 s (100 k-points) and 9 s (338 k-points) on 4 vCPUs (AMD EPYC).", "Our DFT code, r²SCAN single point with band energies, 2 runs (5 atoms, 200 k-points): 10 s (bands at 7 k-points) and 19 s (bands at 104 k-points) on 4 vCPUs (AMD EPYC).", "Our DFT code, HSE06 single point with band energies (5 atoms, 121 k-points, bands at 5 k-points): 90 s on 16 vCPUs (AMD EPYC).", "Our DFT code, r²SCAN single point with band energies (5 atoms, 144 k-points, bands at 4 k-points): 7 s on 4 vCPUs (AMD EPYC).", "Our DFT code, r²SCAN DFPT Γ-point phonons, permittivity and Born charges with their ground state (5 atoms, 200 k-points, 675-point k-mesh for the density and further k-points of its own for the field's response): 69 s on 16 vCPUs (AMD EPYC).", "pydefect, finite-size charge corrections, 9 runs: 2 to 3 s each on 4 vCPUs, summing to 22 s.", "Its runs, timed or not, include those on the perfect crystal, and any on an element, but not those behind its hull of competing phases."]}}